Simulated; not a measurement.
{"formula": "Y3ScSb4", "space_group": "Cmmm", "property": "relaxed structure and formation energy", "method": {"name": "r²SCAN+rVV10", "program": "dft"}, "notes": ["A learned potential took the relaxation's first steps, and DFT finished it. No distortion of lower symmetry was looked for, except any that an order of spins or orbitals brings, so the crystal may be unstable against one.", "The values with spin–orbit coupling rest on a further run, with no atom moved. All the others leave it out.", "The hull is built from a list of measured and predicted phases of these elements, in the same method. Most of those were relaxed by a learned potential and then loosely by DFT, which in a few left the potential's cell as it was.", "In our tests the cohesive energies of 22 transition metals missed by 0.4 eV per atom on average, and a compound carries its elements' errors in proportion.", "The states at the Fermi level are averaged over about 0.1 eV.", "A label such as Y1 counts that element's sites, in the structure's order.", "The formation energy is relative to hcp Y (ferromagnetic in r²SCAN+rVV10, unlike the real metal; the moments lower that metal by about 40 meV per Y atom), hcp Sc (ferromagnetic in r²SCAN+rVV10, unlike the real metal; the moments lower that metal by about 40 meV per Sc atom) and rhombohedral Sb.", "Our list of phases has no other structure of this formula, so none was compared."], "structure": {"cell": {"a": 8.633, "b": 12.216, "c": 4.319}, "sites": [["Y", "2a", 0, 0, 0], ["Y", "4f", 0.25, 0.25, 0.5], ["Sc", "2b", 0.5, 0, 0], ["Sb", "4h", 0.2598, 0, 0.5], ["Sb", "4i", 0, 0.2549, 0]], "relaxed_in": "r²SCAN+rVV10", "before_relaxation": {"source": "a calculated one from the Alexandria database", "space_group": "Cmmm", "cell": {"a": 8.673, "b": 12.267, "c": 4.34}, "sites": [["Y", "2a", 0, 0, 0], ["Y", "4f", 0.25, 0.25, 0.5], ["Sc", "2b", 0.5, 0, 0], ["Sb", "4h", 0.2601, 0, 0.5], ["Sb", "4i", 0, 0.2551, 0]]}}, "values": {"formation_energy_eV_per_atom": -1.322, "energy_above_hull_meV_per_atom": 14, "cohesive_energy_eV_per_atom": 4.88, "band_gap_eV": 0.0, "states_at_fermi_level_per_eV_per_atom": 0.13, "unenhanced_sommerfeld_coefficient_mJ_per_K2_per_mol_of_atoms": 0.3, "density_g_per_cm3": 5.82, "volume_Å3_per_atom": 28.47, "magnetic_order": "none", "formation_energy_with_spin_orbit_eV_per_atom": -1.324, "band_gap_with_spin_orbit_eV": 0.0, "states_at_fermi_level_with_spin_orbit_per_eV_per_atom": 0.13, "dimensions_of_bonding": 3, "is_polar": false, "nearest_neighbours_Å": {"Sc–Sb": 2.99, "Y–Sb": 3.05}, "neighbours": {"Y1": "6 Sb at 3.11 Å [octahedron]", "Y2": "6 Sb (4 at 3.05 and 2 at 3.06 Å) [octahedron]", "Sc": "6 Sb at 2.99 Å [octahedron]", "Sb1": "2 Sc at 2.99 Å and 4 Y (2 at 3.06 and 2 at 3.11 Å)", "Sb2": "1 Sc at 2.99 Å and 5 Y (4 at 3.05 and 1 at 3.11 Å)"}, "lowest_mixture_of_other_formulas": [{"formula": "YSb", "space_group": "Fm-3m", "share_of_atoms": 0.75, "formation_energy_eV_per_atom": -1.405, "structure_is_from": "the Materials Project"}, {"formula": "ScSb", "space_group": "Fm-3m", "share_of_atoms": 0.25, "formation_energy_eV_per_atom": -1.13, "structure_is_from": "the Materials Project"}], "energy_above_that_mixture_meV_per_atom": 14}, "notes_on_the_results": {"notes": ["No lower state came from starting with parallel spins.", "Its electrons could fill whole bands, but these overlap the next by at least 1.05 eV."], "on_the_method": {"known_error": "On compounds with a large volume per atom in our tests, it missed measured formation enthalpies by 0.06 eV per atom and volumes by 1.7% on average. Its competing phases and elements may have used any of our builds. Put on one zero, their energies agreed within 0.13 meV per atom in nine of ten, but about one magnetic run in fifty ended in another state."}}, "run_times": {"relaxation_and_ground_state": ["The learned potential PET-MAD, first guess at the structure, which DFT may not use (8 atoms): 13 s on 4 vCPUs (Intel Xeon).", "r²SCAN+rVV10 single point, 5 runs (8 atoms): from 9 s (128 k-points, light settings) to 20 s (384 k-points) on 4 vCPUs (AMD EPYC), summing to 67 s.", "r²SCAN+rVV10 relaxation, 2 runs (8 atoms, 4 steps): 8 s (384 k-points) and 9 s (180 k-points) on 16 vCPUs (AMD EPYC).", "r²SCAN+rVV10 single point with band energies (8 atoms, 224 k-points, bands at 168 k-points): 10 s on 16 vCPUs (AMD EPYC).", "r²SCAN+rVV10 single point with density of states (8 atoms, 105 k-points, 840-point k-mesh for the density of states): 11 s on 16 vCPUs (AMD EPYC).", "r²SCAN+rVV10+SOC single point with density of states (8 atoms, 105 k-points, 840-point k-mesh for the density of states): 23 s on 16 vCPUs (AMD EPYC).", "Together these used 22 vCPU-minutes."]}}